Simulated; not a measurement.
{"formula": "TlGeBrF2", "space_group": "P2_1/m", "property": "Bader charges", "method": {"name": "r²SCAN+rVV10, with Bader's analysis of the density", "program": "our DFT code", "known_error": "In our tests on over 100 crystals, our DFT code's and VASP's mean charges of an element differed by 0.01 e in the median, and by about 0.3 e at most, in perchlorates, where our DFT code's match a calculation with all the electrons."}, "notes": ["A Bader charge is not an oxidation state: in a salt it's usually smaller, and in an alloy it also counts how the atoms share the space.", "Our own script averages the atoms' charges, and gives any maximum of the density on a bond between two like atoms of a non-metal or metalloid to those atoms.", "The values leave out spin–orbit coupling.", "The remaining notes are on the crystal's structure and ground state.", "Without spin–orbit coupling, the gap in r²SCAN+rVV10 of a halide of Tl or Pb is typically about 10% too narrow.", "With spin–orbit coupling a gap in r²SCAN+rVV10 is usually too narrow, so it needn't be nearer the real one than the gap without."], "values": {"mean_charges_e": {"Tl": 0.82, "Ge": 1.33, "Br": -0.61, "F": -0.77}, "mean_basin_volumes_Å3": {"Tl": 31.1, "Ge": 18.8, "Br": 34.4, "F": 15.9}}, "structure": {"cell": {"a": 5.772, "b": 6.136, "c": 7.239, "beta": 114.04}, "sites": [["Tl", "2e", 0.1815, 0.25, 0.3453], ["Ge", "2e", 0.3315, 0.25, 0.8947], ["Br", "2e", 0.7559, 0.25, 0.8404], ["F", "4f", 0.2077, 0.0367, 0.7027]], "relaxed_in": "r²SCAN+rVV10", "starting_structure": "a calculated one, made by putting other elements into a structure from the Materials Project or the Crystallography Open Database and relaxing it with the learned potential PET-OMat"}, "ground_state": {"method": "r²SCAN+rVV10", "program": "our DFT code", "energy_above_hull_meV_per_atom": 63, "magnetic_order": "none"}, "run_times": {"this_property": ["Our DFT code, r²SCAN+rVV10 single point with Bader charges (10 atoms, 160 k-points): 38 s on 4 vCPUs (Intel Xeon)."]}}